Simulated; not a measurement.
{"formula": "Sr2AgWO6", "space_group": "C2/m", "property": "relaxed structure and formation energy", "method": {"name": "r²SCAN", "program": "dft", "known_error": "On oxides and halides in our tests, it missed measured formation enthalpies by 0.07 eV per atom and volumes by 1% on average. Its competing phases and elements may have used any of our builds. Put on one zero, their energies agreed within 0.13 meV per atom in nine of ten, but about one magnetic run in fifty ended in another state."}, "notes": ["A learned potential took the relaxation's first steps, and DFT finished it. No distortion of lower symmetry was looked for, except any that an order of spins or orbitals brings, so the crystal may be unstable against one.", "The values with spin–orbit coupling rest on a further run, with no atom moved and the spins started along c. All the others leave it out.", "The hull is built from a list of measured and predicted phases of these elements, in the same method. Most of those were relaxed by a learned potential and then loosely by DFT, which in a few left the potential's cell as it was.", "In our tests the cohesive energies of 22 transition metals missed by 0.4 eV per atom on average, and a compound carries its elements' errors in proportion.", "A label such as O1 counts that element's sites, in the structure's order.", "The formation energy is relative to fcc Ag, fcc Sr (ferromagnetic in r²SCAN, unlike the real metal; the moments lower that metal by about 8 meV per Sr atom), bcc W and O₂ molecules.", "Our list of phases has no other structure of this formula, so none was compared.", "Its gap is called direct or indirect in the zone of the magnetic cell, which is twice as large as the crystal's primitive cell and folds its bands.", "r²SCAN can choose the wrong magnetic order, or give one to a crystal that really has none."], "caution": "Some of these results are doubtful; see the notes after them.", "structure": {"cell": {"a": 10.248, "b": 5.563, "c": 5.63, "beta": 120.78}, "sites": [["Ag", "2a", 0, 0, 0], ["Sr", "4i", 0.2453, 0, 0.7288], ["W", "2d", 0, 0.5, 0.5], ["O", "4i", 0.2959, 0, 0.2029], ["O", "8j", 0.0562, 0.2577, 0.3225]], "relaxed_in": "r²SCAN", "before_relaxation": {"source": "a calculated one from the Alexandria database", "space_group": "C2/m", "cell": {"a": 10.517, "b": 5.64, "c": 5.664, "beta": 119.47}, "sites": [["Ag", "2a", 0, 0, 0], ["Sr", "4i", 0.2443, 0, 0.7239], ["W", "2d", 0, 0.5, 0.5], ["O", "4i", 0.3031, 0, 0.1994], ["O", "8j", 0.0631, 0.2571, 0.3291]]}}, "values": {"formation_energy_eV_per_atom": -2.349, "energy_above_hull_meV_per_atom": 74, "cohesive_energy_eV_per_atom": 5.5, "band_gap_eV": 0.63, "gap_is_direct": false, "least_direct_gap_eV": 0.75, "density_g_per_cm3": 6.78, "volume_Å3_per_atom": 13.79, "magnetic_order": "antiferromagnetic", "kind_of_order_is_decided_in_this_method": true, "net_moment_μB_per_formula_unit": 0.0, "formation_energy_with_spin_orbit_eV_per_atom": -2.344, "band_gap_with_spin_orbit_eV": 0.63, "dimensions_of_bonding": 3, "is_polar": false, "nearest_neighbours_Å": {"W–O": 1.9, "Ag–O": 2.15, "Sr–O": 2.44}, "neighbours": {"Ag": "6 O (4 at 2.15 and 2 at 2.64 Å) [AgO₆ octahedron, uneven bonds, angles 83 to 97°]", "Sr": "7 O at 2.44 to 2.87 Å [3 more O at 3.26 to 3.28 Å]", "W": "6 O (2 at 1.90 and 4 at 1.93 Å) [WO₆ octahedron]", "O1": "1 W at 1.90 Å, 3 Sr (1 at 2.44 and 2 at 2.87 Å) and 1 Ag at 2.64 Å", "O2": "1 W at 1.93 Å, 1 Ag at 2.15 Å (W–O–Ag 152°) and 2 Sr at 2.55 and 2.58 Å"}, "shortest_distances_of_other_pairs_Å": {"Sr–W": 3.45, "Ag–Sr": 3.55, "Sr–Sr": 3.83, "Ag–W": 3.96}, "lowest_mixture_of_other_formulas": [{"formula": "Sr2WO5", "space_group": "C2/m", "share_of_atoms": 0.533, "formation_energy_eV_per_atom": -2.97, "structure_is_from": "our own calculations"}, {"formula": "SrAg3O4", "space_group": "Pm-3n", "share_of_atoms": 0.267, "formation_energy_eV_per_atom": -0.976, "structure_is_from": "OQMD"}, {"formula": "SrWO4", "space_group": "I4_1/a", "share_of_atoms": 0.2, "formation_energy_eV_per_atom": -2.89, "structure_is_from": "the Materials Project"}], "energy_above_that_mixture_meV_per_atom": 74}, "notes_on_the_results": {"notes": ["Through its 6 O, Ag shares edges with 6 Sr, and corners with 2 Sr and 6 W. Through its 7 O, Sr shares edges with 3 Ag, 4 Sr and 3 W, and corners with 1 Ag, 2 Sr and 1 W. Through its 6 O, W shares edges with 6 Sr, and corners with 6 Ag and 2 Sr.", "Without a U, the gap in r²SCAN of a compound with moments on an open d shell can be several times too narrow."]}, "run_times": {"relaxation_and_ground_state": ["The learned potential PET-MAD, first guess at the structure, which DFT may not use (10 atoms): 12 s on 4 vCPUs (AMD EPYC).", "r²SCAN single point, 8 runs (10 atoms): from 7 s (135 k-points, light settings) to 14 s (180 k-points, spin-polarised, light settings) on 4 vCPUs, summing to 92 s.", "r²SCAN single point, 10 runs (spin-polarised): from 7 s (20 atoms, 72 k-points, light settings) to 27 s (20 atoms, 375 k-points) on 16 vCPUs, summing to 2.3 min.", "r²SCAN relaxation, 2 runs (spin-polarised, 6 steps): 18 s (10 atoms, 300 k-points) and 58 s (20 atoms, 375 k-points) on 16 vCPUs (AMD EPYC).", "r²SCAN single point with band energies, 4 runs (20 atoms, spin-polarised): from 11 s (50 k-points, bands at 13 k-points) to 60 s (375 k-points, bands at 156 k-points) on 16 vCPUs (AMD EPYC), summing to 2.3 min.", "r²SCAN+SOC single point with band energies (20 atoms, 50 k-points, bands at 13 k-points): 31 s on 16 vCPUs (AMD EPYC).", "Together these used 1.8 vCPU-hours."]}}